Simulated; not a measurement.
{"formula": "AgTe", "space_group": "Pnma", "property": "relaxed structure and ground state", "method": {"name": "rev-vdW-DF2", "program": "VASP 6.6.1", "in_general": "The crystal is relaxed with density functional theory in VASP, a plane-wave PAW code, using rev-vdW-DF2, a nonlocal van der Waals functional, with spin. DFT starts from a learned potential's guess (PET-MAD or PET-OMat) where that lies near the starting structure, and from the starting structure too where the guess goes far. A few collinear magnetic orders are tried wherever a moment survives, and the relaxation keeps the starting symmetry unless such an order lowers it. All this is at 0 K, for perfectly ordered crystals, without zero-point energy, spin–orbit coupling or a Hubbard U. VASP gives the energies, forces and stresses, and our own optimiser moves the atoms and the cell, with the stress corrected for the finite cutoff.", "caveats": ["Spin–orbit coupling, which is left out, may narrow or close this gap. In our tests on 257 tellurides, pooled over methods from PBE and r²SCAN to hybrids and G₀W₀, it took 0.2 eV off the gap in the median, and up to 0.6."]}, "structure": {"cell": {"a": 19.937, "b": 8.953, "c": 4.684}, "sites": [["Ag", "4c", 0.06, 0.25, 0.2375], ["Ag", "4c", 0.3415, 0.25, 0.2144], ["Ag", "8d", 0.0679, -0.0076, 0.61], ["Te", "4c", 0.241, 0.25, 0.7948], ["Te", "4c", 0.477, 0.25, 0.776], ["Te", "8d", 0.1581, 0.023, 0.0648]], "relaxed_in": "rev-vdW-DF2", "starting_structure": "a measured one from the Crystallography Open Database", "before_relaxation": {"space_group": "Pnma", "cell": {"a": 20.1, "b": 8.882, "c": 4.614}, "sites": [["Ag", "4c", 0.0513, 0.25, 0.1669], ["Ag", "4c", 0.3442, 0.25, 0.2433], ["Ag", "8d", 0.0656, 0.0201, 0.6499], ["Te", "4c", 0.2368, 0.25, 0.851], ["Te", "4c", 0.4664, 0.25, 0.8417], ["Te", "8d", 0.1578, 0.0228, 0.0999]]}}, "values": {"volume_Å3_per_atom": 26.13, "density_g_per_cm3": 7.48, "formation_energy_eV_per_atom": -0.01, "band_gap_eV": 0.35, "least_direct_gap_eV": 0.41, "magnetic_order": "none"}, "measured": ["Measured at an unlisted temperature: a = 20.100 Å, b = 8.882 Å and c = 4.614 Å (Bindi et al., American Mineralogist 89, 1043, 2004; COD 9003495). The relaxed volume is 1.5% larger. In the measured cell, the relaxed fractional coordinates put the farthest atom 0.37 Å from its measured place. One Ag atom's 2 nearest Ag in the measured crystal lie at a mean of 3.04 Å, and in the relaxed one the same atoms lie at a mean of 2.87 Å. Either the calculation or the measurement may be at fault, since published coordinates are often much less sure than the cell."], "notes_on_the_results": {"notes": ["Relaxed AgTe: space group Pnma, 32 atoms in the primitive cell, 26.13 Å³ per atom, 7.48 g/cm³", "Neighbours: Ag1 has 4 Te (1 at 2.82, 1 at 2.92 and 2 at 2.93 Å) and 4 Ag (2 at 2.90 and 2 at 3.42 Å). Ag2 has 5 Te (3 at 2.81 to 2.94 and 2 at 3.38 to 3.39 Å) and 2 Ag at 2.87 Å [1 more Te at 3.77 Å]. Ag3 has 4 Te at 2.80 to 3.14 Å and 4 Ag (1 at 2.87, 2 at 2.90 and 1 at 3.42 Å). Te1 has 2 Ag at 2.81 and 3.38 Å and 4 Te (2 at 2.91 and 2 at 3.34 Å). Te2 has 7 Ag (6 at 2.82 to 2.98 and 1 at 3.39 Å). Te3 has 4 Ag at 2.80 to 3.14 Å and 2 Te at 2.91 and 3.34 Å.", "Formation energy: −0.010 eV per atom, from fcc Ag (space group Fm-3m) and trigonal Te (space group P3_121).", "Magnetism: no moments survive from a start with parallel spins.", "Band gap (rev-vdW-DF2): 0.35 eV, indirect, from a point near k = (0, 0, 0.33) to the zone-boundary point k = (0, 0.5, 0.5). The least direct gap is 0.41 eV, at Γ. Spin–orbit coupling, which is left out, may narrow or close this gap. In our tests on 257 tellurides, pooled over methods from PBE and r²SCAN to hybrids and G₀W₀, it took 0.2 eV off the gap in the median, and up to 0.6. Here k is in the reciprocal axes of the conventional cell."]}, "run_times": {"this_calculation": ["The learned potential PET-MAD, first guess at the structure, which DFT may not use (32 atoms): 17 s on 4 vCPUs (Intel Xeon).", "VASP, rev-vdW-DF2 single point, 3 runs (32 atoms): from 5.8 min (8 k-points, spin-polarised, light settings) to 11 min (48 k-points) on 32 vCPUs (AMD EPYC), summing to 25 min.", "The learned potential PET-OMat, finite-difference Hessian to precondition DFT's relaxation (32 atoms): 9 s on 4 vCPUs (Intel Xeon).", "VASP, rev-vdW-DF2 relaxation (32 atoms, 12 k-points, 13 steps): 41 min on 32 vCPUs (AMD EPYC).", "VASP, rev-vdW-DF2 single point with band energies (32 atoms, 30 k-points, bands at 88 k-points): 30 min on 32 vCPUs (Intel Xeon).", "Together these used 51 vCPU-hours."]}}